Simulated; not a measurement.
{"formula": "Ca3AsN", "space_group": "Pm-3m", "property": "band gap under pressure", "method": {"name": "r²SCAN, from cells of slightly less and more volume with the shape and atoms relaxed, at 0 K", "program": "dft", "known_error": "In our tests of r²SCAN on nine mostly stiff crystals without moments, the gap's dE/d ln V was on average 1.0 eV from the measured one and its dE/dP 7 meV per GPa, though a soft crystal's error per GPa can be many times that."}, "notes": ["The remaining notes are on the crystal's structure and ground state.", "A real form can lie above another if it is made at high pressure or temperature. DFT can also misrank two forms, as r²SCAN puts rutile above anatase, and hcp Co above bcc."], "structure": {"cell": {"a": 4.738}, "sites": [["Ca", "3c", 0, 0.5, 0.5], ["As", "1a", 0, 0, 0], ["N", "1b", 0.5, 0.5, 0.5]], "relaxed_in": "r²SCAN", "starting_structure": "a calculated one from the Materials Project"}, "values": {"gap_slope_with_pressure_meV_per_GPa": -23.6, "gap_slope_with_log_volume_eV": 1.57, "least_direct_gap_slope_with_log_volume_eV": 1.57, "hydrostatic_bulk_modulus_GPa": 66.4}, "ground_state": {"method": "r²SCAN", "program": "dft", "energy_above_hull_meV_per_atom": 6, "band_gap_eV": 1.08, "magnetic_order": "none"}, "notes_on_the_results": {"notes": ["With 2% less and more volume (steps of 0.02 in ln V), and the shape and atoms relaxed, the pressure changes by +1.38 and −1.27 GPa, which is a bulk modulus of 66.4 GPa.", "The r²SCAN gap changes by −32 meV when squeezed and by +30 meV when stretched, so dE/d ln V is 1.57 eV and dE/dP is −23.6 meV per GPa.", "The gap stays direct, so the least direct gap has nearly the same slope.", "The remaining notes are on the crystal's structure and ground state.", "The crystal lies 6 meV per atom above another structure of this formula, a measured one (COD 1005009) in space group Pnma.", "At its size, the gap in r²SCAN is typically 20 to 40% too narrow, by our tests, and can be under half the real one."]}, "run_times": {"this_property": ["r²SCAN relaxation in a fixed cell, 3 runs (5 atoms, 500 k-points, 1 step): 5 to 6 s each on 4 vCPUs (AMD EPYC), summing to 17 s.", "r²SCAN single point with band energies, 3 runs (5 atoms, 5×5×5 k-mesh, bands at 19 k-points): 6 to 7 s each on 4 vCPUs (AMD EPYC), summing to 19 s.", "Together these used 2.4 vCPU-minutes."]}}